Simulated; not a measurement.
{"formula": "Li(N2H4)(BH4)", "space_group": "Cc", "property": "band gap", "method": {"name": "HSE06, without phonons or spin–orbit coupling, but for the values that name the coupling", "program": "dft"}, "notes": ["Coordinates of k are in the reciprocal axes of the conventional cell."], "caution": "The crystal's structure or ground state is in some doubt; see the notes after the results.", "values": {"band_gap_eV": 7.62, "gap_type": "indirect, but nearly direct", "valence_top_at": "zone-boundary point k = (0.5, 0.5, −0.5)", "conduction_bottom_at": "Γ", "least_direct_gap_eV": 7.64, "least_direct_gap_at": "zone-boundary point k = (0.5, 0.5, 0)", "band_gap_with_spin_orbit_eV": 7.62}, "structure": {"cell": {"a": 11.78, "b": 6.549, "c": 9.898, "beta": 103.78}, "sites": [["Li", "4a", 0, 0.1143, 0], ["Li", "4a", 0.2526, 0.3429, 0.969], ["B", "4a", 0.0538, 0.3127, 0.8157], ["B", "4a", 0.3084, 0.3093, 0.5237], ["N", "4a", 0.1289, 0.1752, 0.1734], ["N", "4a", 0.2434, 0.176, 0.1436], ["N", "4a", 0.3874, 0.2364, 0.8869], ["N", "4a", 0.5002, 0.3013, 0.9694], ["H", "4a", 0.006, 0.2517, 0.5677], ["H", "4a", -0.0112, 0.164, 0.8014], ["H", "4a", 0.0652, 0.2732, 0.4373], ["H", "4a", 0.0697, 0.3811, 0.9339], ["H", "4a", 0.1134, 0.3209, 0.2005], ["H", "4a", 0.1299, 0.0861, 0.2583], ["H", "4a", 0.1463, 0.2599, 0.7907], ["H", "4a", 0.2587, 0.373, 0.4083], ["H", "4a", 0.2597, 0.0293, 0.1189], ["H", "4a", 0.2371, 0.2524, 0.5861], ["H", "4a", 0.3056, 0.2128, 0.231], ["H", "4a", 0.3763, 0.3039, 0.7919], ["H", "4a", 0.3657, 0.4474, 0.5914], ["H", "4a", 0.374, 0.1706, 0.5101], ["H", "4a", 0.3902, 0.0832, 0.8691], ["H", "4a", 0.5079, 0.0555, 0.2335]], "relaxed_in": "r²SCAN+rVV10", "starting_structure": "a measured one from the Crystallography Open Database"}, "ground_state": {"method": "r²SCAN+rVV10", "program": "dft", "energy_above_hull_meV_per_atom": 166, "band_gap_eV": 6.42, "magnetic_order": "none"}, "notes_on_the_results": {"notes": ["Spin–orbit coupling doesn't change the gap in r²SCAN on this structure, and so is taken not to change HSE06's.", "The remaining notes are on the crystal's structure and ground state.", "The crystal's relaxation moved far from the starting structure.", "Its volume ends 10% smaller than in the measured structure from which it began. The calculation leaves out thermal and zero-point expansion."], "on_the_method": {"known_error": "In our tests on 19 crystals other than halides to which it gave over 6 eV, HSE06 missed the measured gap, mostly an edge of absorption, by 0.65 eV on average, and was usually too narrow."}}, "run_times": {"this_property": ["HSE06 single point with band energies (48 atoms, 18 k-points, bands at 7 k-points): 34 s on 16 vCPUs (AMD EPYC).", "r²SCAN single point, 2 runs (48 atoms): 8 s (30 k-points) and 14 s (120 k-points) on 16 vCPUs (AMD EPYC).", "r²SCAN single point with band energies, 3 runs (48 atoms, 30 k-points): from 12 s (bands at 27 k-points) to 21 s (bands at 68 k-points) on 16 vCPUs (AMD EPYC), summing to 49 s.", "r²SCAN+SOC single point with band energies (48 atoms, 30 k-points, with a search for the band edges over many further k-points): 57 s on 16 vCPUs (AMD EPYC).", "Together these used 43 vCPU-minutes.", "Of these, the runs added for a study of the band edges with spin–orbit coupling (methods run: r²SCAN, r²SCAN+SOC) used 34 vCPU-minutes.", "A calculation may also rest on runs that weren't added for it."]}}